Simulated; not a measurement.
{"formula": "ScGeSbO6", "space_group": "P4_2nm", "property": "electric field gradients and quadrupole couplings", "method": {"name": "r²SCAN", "program": "dft", "known_error": "In our tests on 74 crystals, 83 quadrupole couplings of various elements lay typically 10% from the measured ones, and within 25% four times in five, though small ones can be far off."}, "notes": ["The gradients are for atoms at rest. Vzz is the tensor's principal value of largest size. A coupling is the size of eQVzz/h, for the isotope's tabulated quadrupole moment Q (Stone, IAEA, INDC(NDS)-0833, 2021). A site's number counts its element's sites in the structure's order.", "Spin–orbit coupling is left out, which can move the gradients at and beside Sb. In our tests it moved some heavy elements' by next to nothing, and Bi's in Bi₂Se₃ by over half.", "The remaining notes are on the crystal's structure and ground state.", "The gap in r²SCAN is typically 20 to 30% too narrow, by our tests."], "caution": "Some of these results are doubtful; see the notes after them.", "structure": {"cell": {"a": 4.631, "c": 9.16}, "sites": [["Sc", "2a", 0, 0, 0], ["Ge", "2a", 0, 0, 0.332], ["Sb", "2a", 0, 0, 0.6668], ["O", "4c", 0.184, 0.184, 0.4934], ["O", "4c", 0.1955, 0.1955, 0.1784], ["O", "4c", 0.2069, 0.2069, 0.8257]], "relaxed_in": "r²SCAN", "starting_structure": "a calculated one from the Alexandria database"}, "values": {"sites": {"Sc": {"Vzz_1e21_V_per_m2": 2.72, "asymmetry": 0.12, "isotope": "45Sc", "quadrupole_coupling_size_MHz": 14.5, "highest_NQR_line_MHz": 3.1}, "Ge": {"Vzz_1e21_V_per_m2": -2.22, "asymmetry": 0.4, "isotope": "73Ge", "quadrupole_coupling_size_MHz": 10.5, "highest_NQR_line_MHz": 1.73}, "Sb": {"Vzz_1e21_V_per_m2": -4.54, "asymmetry": 0.16, "Vzz_axis": "along c", "isotope": "121Sb", "quadrupole_coupling_size_MHz": 59.6, "highest_NQR_line_MHz": 17.8}, "O1": {"Vzz_1e21_V_per_m2": 9.51, "asymmetry": 0.89, "isotope": "17O", "quadrupole_coupling_size_MHz": 5.89, "highest_NQR_line_MHz": 1.58}, "O2": {"Vzz_1e21_V_per_m2": 11.1, "asymmetry": 0.69, "isotope": "17O", "quadrupole_coupling_size_MHz": 6.9, "highest_NQR_line_MHz": 1.92}, "O3": {"Vzz_1e21_V_per_m2": 11.6, "asymmetry": 0.77, "isotope": "17O", "quadrupole_coupling_size_MHz": 7.2, "highest_NQR_line_MHz": 1.98}}}, "ground_state": {"method": "r²SCAN", "program": "dft", "energy_above_hull_meV_per_atom": 48, "magnetic_order": "none"}, "notes_on_the_results": {"notes": ["By Löwdin's projections, Sb's p orbital along the axis of Vzz holds 0.58 electrons, and the two across it 0.58 each on average. These counts move charge from anions to cations, so they compare only between sites with like neighbours, and to about 0.03 electron. In our tests an imbalance of under 0.2 electron followed the gradient poorly.", "Where the asymmetry is near 1, Vzz's sign and axis say little.", "The remaining notes are on the crystal's structure and ground state.", "The crystal lies 48 meV per atom above another structure of this formula, one from our own calculations in space group P321."]}, "run_times": {"this_property": ["r²SCAN single point with electric field gradients (18 atoms, 192 k-points): 19 s on 4 vCPUs (AMD EPYC).", "r²SCAN single point (18 atoms, 192 k-points): 17 s on 4 vCPUs (AMD EPYC).", "Together these used 2.4 vCPU-minutes."]}}